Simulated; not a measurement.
{"formula": "Ti5FeZn4", "space_group": "P4/mmm", "property": "electric field gradients and quadrupole couplings", "method": {"name": "r²SCAN", "program": "dft", "known_error": "In our tests on 74 crystals, none a known magnet or with a U, 83 quadrupole couplings lay typically 10% from the measured ones, but small ones can be far off, and in four salts with nearly degenerate d orbitals Fe's Mössbauer splittings were mostly 1.6 to 3 times too large."}, "notes": ["The gradients are for atoms at rest. Vzz is the tensor's principal value of largest size. A coupling is the size of eQVzz/h, for the isotope's tabulated quadrupole moment Q (Stone, IAEA, INDC(NDS)-0833, 2021). A site's number counts its element's sites in the structure's order.", "The gradients are those of the magnetic state, whose order, uneven filling of the orbitals or slight distortion can give a site a gradient or an asymmetry that the structure's symmetry forbids. Where it makes a site's atoms differ, the largest is given. An NQR line leaves out the hyperfine field of that order, which would split it.", "The remaining notes are on the crystal's structure and ground state.", "r²SCAN puts the magnetic metals Cr, Fe and Co too low in energy beside many of their compounds, so one that has been made can seem unstable, most of all where that element is among its competing phases.", "r²SCAN can give a metal moments that are too large, or that the real one lacks, and can choose the wrong order."], "caution": "Some of these results are doubtful; see the notes after them.", "structure": {"cell": {"a": 3.019, "c": 16.484}, "sites": [["Ti", "1a", 0, 0, 0], ["Ti", "2g", 0, 0, 0.2084], ["Ti", "2g", 0, 0, 0.4133], ["Fe", "1d", 0.5, 0.5, 0.5], ["Zn", "2h", 0.5, 0.5, 0.1045], ["Zn", "2h", 0.5, 0.5, 0.3113]], "relaxed_in": "r²SCAN", "starting_structure": "a calculated one from the Alexandria database"}, "values": {"sites": {"Ti1": {"Vzz_1e21_V_per_m2": 0.8, "asymmetry": 0.0, "isotope": "49Ti", "quadrupole_coupling_size_MHz": 4.75, "highest_NQR_line_MHz": 1.02}, "Ti2": {"Vzz_1e21_V_per_m2": 0.6, "asymmetry": 0.0, "isotope": "49Ti", "quadrupole_coupling_size_MHz": 3.57, "highest_NQR_line_MHz": 0.765}, "Ti3": {"Vzz_1e21_V_per_m2": 0.68, "asymmetry": 0.0, "isotope": "49Ti", "quadrupole_coupling_size_MHz": 4.03, "highest_NQR_line_MHz": 0.864}, "Fe": {"Vzz_1e21_V_per_m2": 0.05, "asymmetry": 0.0}, "Zn1": {"Vzz_1e21_V_per_m2": -2.07, "asymmetry": 0.0, "Vzz_axis": "along c", "isotope": "67Zn", "quadrupole_coupling_size_MHz": 6.1, "highest_NQR_line_MHz": 1.83}, "Zn2": {"Vzz_1e21_V_per_m2": -0.46, "asymmetry": 0.0, "Vzz_axis": "along c", "isotope": "67Zn", "quadrupole_coupling_size_MHz": 1.35, "highest_NQR_line_MHz": 0.404}}}, "ground_state": {"method": "r²SCAN", "program": "dft", "energy_above_hull_meV_per_atom": 21, "magnetic_order": "ferrimagnetic"}, "notes_on_the_results": {"notes": ["At Ti1, Ti2, Ti3 and Fe, a coarser mesh of k-points may change the gradient by up to a quarter, or by 0.04 × 10²¹ V/m² where it is small."]}, "run_times": {"this_property": ["r²SCAN single point with electric field gradients, 2 runs (10 atoms, spin-polarised): 67 s (1,350 k-points) and 1.9 min (2,646 k-points) on 16 vCPUs (AMD EPYC)."]}}